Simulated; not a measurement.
{"series": "ZrO2 with n Sr on cation sites and n Mo on cation sites, in a cell of 32 formula units, stress-free", "what_changes": "the number n", "about": "These values are gathered from the members' own records, and the series may have further members that aren't given here. A pair of members is compared in the methods that have both. The methods disagree on it if two put it in opposite orders, each by more than any stated margin, and it's otherwise too close to tell if one is within that margin. Signs are counted likewise. A percentage is null where the mean size is within the margin. Agreement between methods doesn't show that they're right.", "quantities": [{"quantity": "the monoclinic (P2₁/c) phase's energy over the polar phase's, in meV per formula unit", "methods_and_checks": ["DFT, from structures that the learned potential PET-MAD proposed. Each semilocal functional has its own relaxations, and any other method is a single point on those of r²SCAN+rVV10. The nearest checks against measurements follow, for r²SCAN+rVV10. The tetragonal phase's energy over the monoclinic's at 0 K, against the heats of that change in hot HfO2 and ZrO2: 28% too high on 2 values (mark 30%); the change is 98% off. This missed our marks. Whether the dopants with which one lab found a high remanent polarisation (Y, La, Sr, Ba, Nd, Sm and Er) favour polar over monoclinic HfO2, at 6.25%, more than those with a low one (Al, Ga, In, Mg, Co and Ni): 42 of 42 pairs go the right way. This met our marks. The order within either group wasn't tested. Which way HfO2's phases move with more Y, Sr, Ba, Mg or Ce, against experiment: 5 of 6 go the right way. This met our marks. The wrong one is Mg's."], "members": [{"member": "n = 0 (Zr32O64)", "r²SCAN+rVV10": -34.2, "r²SCAN": -50.4, "PBEsol": -52.7, "LDA": -39.5, "HSE06": -62.7, "RPA@r²SCAN": -39.3}, {"member": "n = 1 (Zr30SrMoO64)", "r²SCAN+rVV10": -24.9, "r²SCAN": -38.5, "PBEsol": -42.8, "LDA": -31.2, "HSE06": -48.3}, {"member": "n = 2 (Zr28Sr2Mo2O64)", "r²SCAN+rVV10": -12.9, "r²SCAN": -27.5, "PBEsol": -31.1, "LDA": -19.2, "HSE06": -34.7}], "agreement": {"margin": 2.0, "all methods": {"on_each_member's_sign": {"agree": 3, "disagree": 0}, "on_each_pair's_order": {"agree": 3, "disagree": 0}}, "r²SCAN against r²SCAN+rVV10": {"on_each_member's_sign": {"agree": 3, "disagree": 0}, "on_each_pair's_order": {"agree": 3, "disagree": 0}, "mean_difference": -14.8, "mean_absolute_difference_as_percent_of_the_mean_size": 61.7, "mean_absolute_difference_in_changes_between_members_as_percent_of_their_mean_size": 12.2}, "PBEsol against r²SCAN+rVV10": {"on_each_member's_sign": {"agree": 3, "disagree": 0}, "on_each_pair's_order": {"agree": 3, "disagree": 0}, "mean_difference": -18.2, "mean_absolute_difference_as_percent_of_the_mean_size": 75.8, "mean_absolute_difference_in_changes_between_members_as_percent_of_their_mean_size": 2.8}, "LDA against r²SCAN+rVV10": {"on_each_member's_sign": {"agree": 3, "disagree": 0}, "on_each_pair's_order": {"agree": 3, "disagree": 0}, "mean_difference": -5.97, "mean_absolute_difference_as_percent_of_the_mean_size": 24.9, "mean_absolute_difference_in_changes_between_members_as_percent_of_their_mean_size": 4.7}, "HSE06 against r²SCAN+rVV10": {"on_each_member's_sign": {"agree": 3, "disagree": 0}, "on_each_pair's_order": {"agree": 3, "disagree": 0}, "mean_difference": -24.6, "mean_absolute_difference_as_percent_of_the_mean_size": 102.4, "mean_absolute_difference_in_changes_between_members_as_percent_of_their_mean_size": 31.5}}}, {"quantity": "the tetragonal (P4₂/nmc) phase's energy over the polar phase's, in meV per formula unit", "methods_and_checks": ["DFT, from structures that the learned potential PET-MAD proposed. Each semilocal functional has its own relaxations, and any other method is a single point on those of r²SCAN+rVV10. The nearest checks against measurements follow, for r²SCAN+rVV10. The tetragonal phase's energy over the monoclinic's at 0 K, against the heats of that change in hot HfO2 and ZrO2: 28% too high on 2 values (mark 30%); the change is 98% off. This missed our marks. Whether the dopants with which one lab found a high remanent polarisation (Y, La, Sr, Ba, Nd, Sm and Er) favour polar over monoclinic HfO2, at 6.25%, more than those with a low one (Al, Ga, In, Mg, Co and Ni): 42 of 42 pairs go the right way. This met our marks. The order within either group wasn't tested. Which way HfO2's phases move with more Y, Sr, Ba, Mg or Ce, against experiment: 5 of 6 go the right way. This met our marks. The wrong one is Mg's."], "members": [{"member": "n = 0 (Zr32O64)", "r²SCAN+rVV10": 26.8, "r²SCAN": 30.4, "PBEsol": 26.0, "LDA": 10.1, "HSE06": 31.7, "RPA@r²SCAN": 24.3}, {"member": "n = 1 (Zr30SrMoO64)", "r²SCAN+rVV10": -0.5, "r²SCAN": 2.2, "PBEsol": 1.9, "LDA": -10.4, "HSE06": 1.2}, {"member": "n = 2 (Zr28Sr2Mo2O64)", "r²SCAN+rVV10": -32.5, "r²SCAN": -29.8, "PBEsol": -26.6, "LDA": -34.1, "HSE06": -33.3}], "agreement": {"margin": 2.0, "all methods": {"on_each_member's_sign": {"agree": 2, "disagree": 1}, "on_each_pair's_order": {"agree": 3, "disagree": 0}}, "r²SCAN against r²SCAN+rVV10": {"on_each_member's_sign": {"agree": 2, "disagree": 0, "too_close_to_tell": 1}, "on_each_pair's_order": {"agree": 3, "disagree": 0}, "mean_difference": 3.0, "mean_absolute_difference_as_percent_of_the_mean_size": 15.1, "mean_absolute_difference_in_changes_between_members_as_percent_of_their_mean_size": 1.5}, "PBEsol against r²SCAN+rVV10": {"on_each_member's_sign": {"agree": 2, "disagree": 0, "too_close_to_tell": 1}, "on_each_pair's_order": {"agree": 3, "disagree": 0}, "mean_difference": 2.5, "mean_absolute_difference_as_percent_of_the_mean_size": 15.2, "mean_absolute_difference_in_changes_between_members_as_percent_of_their_mean_size": 11.3}, "LDA against r²SCAN+rVV10": {"on_each_member's_sign": {"agree": 2, "disagree": 0, "too_close_to_tell": 1}, "on_each_pair's_order": {"agree": 3, "disagree": 0}, "mean_difference": -9.4, "mean_absolute_difference_as_percent_of_the_mean_size": 47.2, "mean_absolute_difference_in_changes_between_members_as_percent_of_their_mean_size": 25.5}, "HSE06 against r²SCAN+rVV10": {"on_each_member's_sign": {"agree": 2, "disagree": 0, "too_close_to_tell": 1}, "on_each_pair's_order": {"agree": 3, "disagree": 0}, "mean_difference": 1.93, "mean_absolute_difference_as_percent_of_the_mean_size": 12.4, "mean_absolute_difference_in_changes_between_members_as_percent_of_their_mean_size": 9.6}}}, {"quantity": "the polar phase's gap, in eV", "methods_and_checks": ["DFT, from structures that the learned potential PET-MAD proposed. Each semilocal functional has its own relaxations, and any other method is a single point on those of r²SCAN+rVV10. The gap counts a defect's level. The nearest checks against measurements follow. The HSE06 gap, against a film of Hf0.5Zr0.5O2: 6% too high on 1 value (mark 10%). This met our marks."], "members": [{"member": "n = 0 (Zr32O64)", "r²SCAN+rVV10": 4.4, "r²SCAN": 4.4, "PBEsol": 3.87, "LDA": 3.9, "HSE06": 5.52, "G₀W₀@r²SCAN": 5.76}, {"member": "n = 1 (Zr30SrMoO64)", "r²SCAN+rVV10": 2.15, "r²SCAN": 2.21, "PBEsol": 1.88, "LDA": 1.84, "HSE06": 3.13}, {"member": "n = 2 (Zr28Sr2Mo2O64)", "r²SCAN+rVV10": 2.29, "r²SCAN": 2.39, "PBEsol": 2.0, "LDA": 1.97, "HSE06": 3.28}], "agreement": {"margin": 0.03, "all methods": {"on_each_member's_sign": {"agree": 3, "disagree": 0}, "on_each_pair's_order": {"agree": 3, "disagree": 0}}, "r²SCAN against r²SCAN+rVV10": {"on_each_member's_sign": {"agree": 3, "disagree": 0}, "on_each_pair's_order": {"agree": 3, "disagree": 0}, "mean_difference": 0.0533, "mean_absolute_difference_as_percent_of_the_mean_size": 1.8, "mean_absolute_difference_in_changes_between_members_as_percent_of_their_mean_size": 4.4}, "PBEsol against r²SCAN+rVV10": {"on_each_member's_sign": {"agree": 3, "disagree": 0}, "on_each_pair's_order": {"agree": 3, "disagree": 0}, "mean_difference": -0.363, "mean_absolute_difference_as_percent_of_the_mean_size": 12.3, "mean_absolute_difference_in_changes_between_members_as_percent_of_their_mean_size": 11.6}, "LDA against r²SCAN+rVV10": {"on_each_member's_sign": {"agree": 3, "disagree": 0}, "on_each_pair's_order": {"agree": 3, "disagree": 0}, "mean_difference": -0.377, "mean_absolute_difference_as_percent_of_the_mean_size": 12.8, "mean_absolute_difference_in_changes_between_members_as_percent_of_their_mean_size": 8.4}, "HSE06 against r²SCAN+rVV10": {"on_each_member's_sign": {"agree": 3, "disagree": 0}, "on_each_pair's_order": {"agree": 3, "disagree": 0}, "mean_difference": 1.03, "mean_absolute_difference_as_percent_of_the_mean_size": 35.0, "mean_absolute_difference_in_changes_between_members_as_percent_of_their_mean_size": 6.2}}}, {"quantity": "the barrier to uniform reversal by the tetragonal structure, in meV per formula unit", "methods_and_checks": ["DFT, from structures that the learned potential PET-MAD proposed. Each semilocal functional has its own relaxations, and any other method is a single point on those of r²SCAN+rVV10. A barrier is its top over the starting state, so it leaves out the larger climb from any lower structure on the way. Barriers have no measured values. The nearest checks against measurements follow, for r²SCAN+rVV10. The steepest slope of a uniform reversal's energy against its polarisation, on the route where it's least, against the coercive fields along c of (111) HfO2 films with Ce, Y or Zr: 7.7 times as large on 5 values (mark 50%). This missed our marks. Films switch by nuclei and moving walls."], "members": [{"member": "n = 0 (Zr32O64)", "r²SCAN+rVV10": 42.2, "r²SCAN": 40.8, "PBEsol": 41.5, "LDA": 39.0, "HSE06": 41.1, "RPA@r²SCAN": 45.6}, {"member": "n = 1 (Zr30SrMoO64)", "r²SCAN+rVV10": 25.5, "r²SCAN": 22.7, "PBEsol": 26.8, "LDA": 27.7, "HSE06": 20.6}, {"member": "n = 2 (Zr28Sr2Mo2O64)", "note": "Its own record lists a doubt. On the route by the tetragonal structure none of HSE06's inner points lies above the start, so it's given no barrier. The free path reaches the same state as the route by the tetragonal structure over a lower top whose rows are also in step, so that band's barrier may be only an upper bound. The rest of the free path needn't be uniform, though.", "r²SCAN": 0.8, "PBEsol": 8.9, "LDA": 11.9}]}, {"quantity": "the barrier to uniform reversal across the cation planes, in meV per formula unit", "methods_and_checks": ["DFT, from structures that the learned potential PET-MAD proposed. Each semilocal functional has its own relaxations, and any other method is a single point on those of r²SCAN+rVV10. A barrier is its top over the starting state, so it leaves out the larger climb from any lower structure on the way. Barriers have no measured values. The nearest checks against measurements follow, for r²SCAN+rVV10. The steepest slope of a uniform reversal's energy against its polarisation, on the route where it's least, against the coercive fields along c of (111) HfO2 films with Ce, Y or Zr: 7.7 times as large on 5 values (mark 50%). This missed our marks. Films switch by nuclei and moving walls."], "members": [{"member": "n = 0 (Zr32O64)", "r²SCAN+rVV10": 129.1, "r²SCAN": 142.4, "PBEsol": 134.8, "LDA": 130.7, "HSE06": 163.8, "RPA@r²SCAN": 144.0}, {"member": "n = 1 (Zr30SrMoO64)", "r²SCAN+rVV10": 123.1, "r²SCAN": 137.2, "PBEsol": 126.7, "LDA": 123.4, "HSE06": 155.0}, {"member": "n = 2 (Zr28Sr2Mo2O64)", "note": "Its own record lists a doubt. In r²SCAN the band across the cation planes settled on another way than in r²SCAN+rVV10, so its top (121.4 meV per formula unit) isn't counted as this route's barrier.", "r²SCAN+rVV10": 108.1, "PBEsol": 111.4, "LDA": 108.8, "HSE06": 138.9}], "agreement": {"margin": 2.0, "all methods": {"on_each_member's_sign": {"agree": 3, "disagree": 0}, "on_each_pair's_order": {"agree": 3, "disagree": 0}}, "PBEsol against r²SCAN+rVV10": {"on_each_member's_sign": {"agree": 3, "disagree": 0}, "on_each_pair's_order": {"agree": 3, "disagree": 0}, "mean_difference": 4.2, "mean_absolute_difference_as_percent_of_the_mean_size": 3.5, "mean_absolute_difference_in_changes_between_members_as_percent_of_their_mean_size": 11.4}, "LDA against r²SCAN+rVV10": {"on_each_member's_sign": {"agree": 3, "disagree": 0}, "on_each_pair's_order": {"agree": 3, "disagree": 0}, "mean_difference": 0.867, "mean_absolute_difference_as_percent_of_the_mean_size": 0.7, "mean_absolute_difference_in_changes_between_members_as_percent_of_their_mean_size": 6.2}, "HSE06 against r²SCAN+rVV10": {"on_each_member's_sign": {"agree": 3, "disagree": 0}, "on_each_pair's_order": {"agree": 3, "disagree": 0}, "mean_difference": 32.5, "mean_absolute_difference_as_percent_of_the_mean_size": 27.0, "mean_absolute_difference_in_changes_between_members_as_percent_of_their_mean_size": 18.6}, "r²SCAN against r²SCAN+rVV10": {"on_each_member's_sign": {"agree": 2, "disagree": 0}, "on_each_pair's_order": {"agree": 1, "disagree": 0}, "mean_difference": 13.7, "mean_absolute_difference_as_percent_of_the_mean_size": 10.9, "mean_absolute_difference_in_changes_between_members_as_percent_of_their_mean_size": 13.3}}}, {"quantity": "the barrier on the lowest free path found, in meV per formula unit", "methods_and_checks": ["DFT, from structures that the learned potential PET-MAD proposed. Each semilocal functional has its own relaxations, and any other method is a single point on those of r²SCAN+rVV10. A barrier is its top over the starting state, so it leaves out the larger climb from any lower structure on the way. On a free path the rows of atoms needn't reverse in step, so its barrier depends on the cell's size. The main method is r²SCAN+rVV10. The other methods have only the saddle that is highest in the main one. Barriers have no measured values. The nearest checks against measurements follow, for r²SCAN+rVV10. The steepest slope of a uniform reversal's energy against its polarisation, on the route where it's least, against the coercive fields along c of (111) HfO2 films with Ce, Y or Zr: 7.7 times as large on 5 values (mark 50%). This missed our marks. Films switch by nuclei and moving walls."], "members": [{"member": "n = 0 (Zr32O64)", "note": "Its rows are in step at its top.", "r²SCAN+rVV10": 42.2, "r²SCAN": 40.8, "PBEsol": 41.6, "LDA": 38.3, "HSE06": 40.9}, {"member": "n = 1 (Zr30SrMoO64)", "note": "Its own record lists a doubt. On the free path HSE06 has only a point at the r²SCAN+rVV10 top, and is much lower there. Its own top may lie elsewhere on that path and be higher.", "r²SCAN+rVV10": 14.8, "r²SCAN": 11.5, "PBEsol": 15.7, "LDA": 16.0, "HSE06": 8.5}, {"member": "n = 2 (Zr28Sr2Mo2O64)", "note": "Its rows are in step at its top. Its own record lists a doubt. In PET-MAD the free path passes through a structure 25 meV per formula unit below both polar states. The barrier that is given counts from the start, and the climb out of that structure is larger. The structure found as the free path's top lies no higher than an end of its path in r²SCAN (0.0 meV per formula unit) and HSE06 (-3.8 meV per formula unit), so it's no top there, and isn't given as a barrier.", "r²SCAN+rVV10": 2.4, "PBEsol": 4.2, "LDA": 5.9}], "agreement": {"margin": 2.0, "all methods": {"on_each_member's_sign": {"agree": 3, "disagree": 0}, "on_each_pair's_order": {"agree": 3, "disagree": 0}}, "PBEsol against r²SCAN+rVV10": {"on_each_member's_sign": {"agree": 3, "disagree": 0}, "on_each_pair's_order": {"agree": 3, "disagree": 0}, "mean_difference": 0.7, "mean_absolute_difference_as_percent_of_the_mean_size": 5.6, "mean_absolute_difference_in_changes_between_members_as_percent_of_their_mean_size": 6.0}, "LDA against r²SCAN+rVV10": {"on_each_member's_sign": {"agree": 3, "disagree": 0}, "on_each_pair's_order": {"agree": 3, "disagree": 0}, "mean_difference": 0.267, "mean_absolute_difference_as_percent_of_the_mean_size": 14.5, "mean_absolute_difference_in_changes_between_members_as_percent_of_their_mean_size": 18.6}, "r²SCAN against r²SCAN+rVV10": {"on_each_member's_sign": {"agree": 2, "disagree": 0}, "on_each_pair's_order": {"agree": 1, "disagree": 0}, "mean_difference": -2.35, "mean_absolute_difference_as_percent_of_the_mean_size": 8.2, "mean_absolute_difference_in_changes_between_members_as_percent_of_their_mean_size": 6.9}, "HSE06 against r²SCAN+rVV10": {"on_each_member's_sign": {"agree": 2, "disagree": 0}, "on_each_pair's_order": {"agree": 1, "disagree": 0}, "mean_difference": -3.8, "mean_absolute_difference_as_percent_of_the_mean_size": 13.3, "mean_absolute_difference_in_changes_between_members_as_percent_of_their_mean_size": 18.2}}}, {"quantity": "the polarisation that reverses by the tetragonal structure, in μC/cm²", "methods_and_checks": ["DFT, from structures that the learned potential PET-MAD proposed. Each semilocal functional has its own relaxations, and any other method is a single point on those of r²SCAN+rVV10. The nearest checks against measurements follow, for r²SCAN+rVV10. The polarisation by the tetragonal route, against spontaneous ones inferred from Y-doped HfO2 films: 12% off on 3 values (mark 20%). This met our marks. That polarisation, against √3 times the remanent one of (111) HfO2 films with Ce, Y or Zr: 2.1 times as large on 5 values (mark 20%); the changes are 46% off; 2 of 2 go the right way. This missed our marks. A remanent value counts only the part of a film that is polar and switches."], "members": [{"member": "n = 0 (Zr32O64)", "r²SCAN+rVV10": 53.7, "r²SCAN": 51.7, "PBEsol": 54.5, "LDA": 56.4}, {"member": "n = 1 (Zr30SrMoO64)", "r²SCAN+rVV10": 52.0, "r²SCAN": 48.3, "PBEsol": 52.8, "LDA": 55.7}, {"member": "n = 2 (Zr28Sr2Mo2O64)", "r²SCAN+rVV10": 49.4, "r²SCAN": 38.7, "PBEsol": 50.5, "LDA": 53.7}], "agreement": {"margin": 0.3, "all methods": {"on_each_member's_sign": {"agree": 3, "disagree": 0}, "on_each_pair's_order": {"agree": 3, "disagree": 0}}, "r²SCAN against r²SCAN+rVV10": {"on_each_member's_sign": {"agree": 3, "disagree": 0}, "on_each_pair's_order": {"agree": 3, "disagree": 0}, "mean_difference": -5.47, "mean_absolute_difference_as_percent_of_the_mean_size": 10.6, "mean_absolute_difference_in_changes_between_members_as_percent_of_their_mean_size": 202.3}, "PBEsol against r²SCAN+rVV10": {"on_each_member's_sign": {"agree": 3, "disagree": 0}, "on_each_pair's_order": {"agree": 3, "disagree": 0}, "mean_difference": 0.9, "mean_absolute_difference_as_percent_of_the_mean_size": 1.7, "mean_absolute_difference_in_changes_between_members_as_percent_of_their_mean_size": 7.0}, "LDA against r²SCAN+rVV10": {"on_each_member's_sign": {"agree": 3, "disagree": 0}, "on_each_pair's_order": {"agree": 3, "disagree": 0}, "mean_difference": 3.57, "mean_absolute_difference_as_percent_of_the_mean_size": 6.9, "mean_absolute_difference_in_changes_between_members_as_percent_of_their_mean_size": 37.2}}}, {"quantity": "the polarisation that reverses across the cation planes, in μC/cm²", "methods_and_checks": ["DFT, from structures that the learned potential PET-MAD proposed. Each semilocal functional has its own relaxations, and any other method is a single point on those of r²SCAN+rVV10. The nearest checks against measurements follow, for r²SCAN+rVV10. The polarisation by the tetragonal route, against spontaneous ones inferred from Y-doped HfO2 films: 12% off on 3 values (mark 20%). This met our marks. That polarisation, against √3 times the remanent one of (111) HfO2 films with Ce, Y or Zr: 2.1 times as large on 5 values (mark 20%); the changes are 46% off; 2 of 2 go the right way. This missed our marks. A remanent value counts only the part of a film that is polar and switches."], "members": [{"member": "n = 0 (Zr32O64)", "r²SCAN+rVV10": 66.5, "r²SCAN": 67.8, "PBEsol": 66.2, "LDA": 66.1}, {"member": "n = 1 (Zr30SrMoO64)", "r²SCAN+rVV10": 67.5, "r²SCAN": 71.7, "PBEsol": 67.4, "LDA": 66.4}, {"member": "n = 2 (Zr28Sr2Mo2O64)", "r²SCAN+rVV10": 68.8, "r²SCAN": 78.8, "PBEsol": 68.5, "LDA": 67.3}], "agreement": {"margin": 0.3, "all methods": {"on_each_member's_sign": {"agree": 3, "disagree": 0}, "on_each_pair's_order": {"agree": 2, "disagree": 0, "too_close_to_tell": 1}}, "r²SCAN against r²SCAN+rVV10": {"on_each_member's_sign": {"agree": 3, "disagree": 0}, "on_each_pair's_order": {"agree": 3, "disagree": 0}, "mean_difference": 5.17, "mean_absolute_difference_as_percent_of_the_mean_size": 7.6, "mean_absolute_difference_in_changes_between_members_as_percent_of_their_mean_size": 378.3}, "PBEsol against r²SCAN+rVV10": {"on_each_member's_sign": {"agree": 3, "disagree": 0}, "on_each_pair's_order": {"agree": 3, "disagree": 0}, "mean_difference": -0.233, "mean_absolute_difference_as_percent_of_the_mean_size": 0.3, "mean_absolute_difference_in_changes_between_members_as_percent_of_their_mean_size": 8.7}, "LDA against r²SCAN+rVV10": {"on_each_member's_sign": {"agree": 3, "disagree": 0}, "on_each_pair's_order": {"agree": 2, "disagree": 0, "too_close_to_tell": 1}, "mean_difference": -1.0, "mean_absolute_difference_as_percent_of_the_mean_size": 1.5, "mean_absolute_difference_in_changes_between_members_as_percent_of_their_mean_size": 47.8}}}]}